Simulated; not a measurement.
{"formula": "CsCuBeS2", "space_group": "Cmme", "property": "relaxed structure and formation energy", "method": {"name": "r²SCAN", "program": "dft", "known_error": "On compounds other than oxides and halides in our tests, it missed measured formation enthalpies by 0.06 eV per atom and volumes by 1.6% on average. Its competing phases and elements may have used any of our builds. Put on one zero, their energies agreed within 0.13 meV per atom in nine of ten, but about one magnetic run in fifty ended in another state."}, "notes": ["A learned potential took the relaxation's first steps, and DFT finished it. No distortion of lower symmetry was looked for, except any that an order of spins or orbitals brings, so the crystal may be unstable against one.", "The hull is built from a list of measured and predicted phases of these elements, in the same method. Most of those were relaxed by a learned potential and then loosely by DFT, which in a few left the potential's cell as it was.", "In our tests the cohesive energies of 22 transition metals missed by 0.4 eV per atom on average, and a compound carries its elements' errors in proportion.", "The formation energy is relative to bcc Cs, fcc Cu, hcp Be and orthorhombic S₈.", "Our list of phases has no other structure of this formula, so none was compared.", "r²SCAN puts Cu's and Ag's filled d levels too high, so such a compound's gap is typically 0.6 to 1.1 eV too narrow, and can close."], "structure": {"cell": {"a": 5.564, "b": 13.441, "c": 6.01}, "sites": [["Cs", "4g", 0, 0.25, 0.2377], ["Cu", "4c", 0, 0, 0], ["Be", "4b", 0.25, 0, 0.5], ["S", "8m", 0, 0.0854, 0.6948]], "relaxed_in": "r²SCAN", "before_relaxation": {"source": "a calculated one, made by putting other elements into a structure from the Materials Project or the Crystallography Open Database and relaxing it with the learned potential PET-OMat", "space_group": "Cmme", "cell": {"a": 5.597, "b": 13.569, "c": 6.068}, "sites": [["Cs", "4g", 0, 0.25, 0.2445], ["Cu", "4c", 0, 0, 0], ["Be", "4b", 0.25, 0, 0.5], ["S", "8m", 0, 0.0842, 0.6936]]}}, "values": {"formation_energy_eV_per_atom": -1.016, "energy_above_hull_meV_per_atom": 17, "cohesive_energy_eV_per_atom": 3.87, "band_gap_eV": 1.99, "gap_is_direct": false, "least_direct_gap_eV": 2.0, "density_g_per_cm3": 3.98, "volume_Å3_per_atom": 22.47, "magnetic_order": "none", "dimensions_of_bonding": 3, "is_polar": false, "nearest_neighbours_Å": {"Be–S": 2.15, "Cu–S": 2.16, "Cs–S": 3.53}, "neighbours": {"Cs": "8 S (2 at 3.53, 4 at 3.58 and 2 at 3.94 Å) and 2 Cu at 3.65 Å [distorted CsS₈ cube; 2 more S at 4.53 Å]", "Cu": "2 S at 2.16 Å (180° apart) and 2 Cu at 2.78 Å", "Be": "4 S at 2.15 Å [BeS₄ tetrahedron, angles 99 to 115°]", "S": "2 Be at 2.15 Å, 1 Cu at 2.16 Å and 4 Cs (1 at 3.53, 2 at 3.58 and 1 at 3.94 Å)"}, "shortest_distances_of_other_pairs_Å": {"Be–Be": 2.78, "Cu–Be": 3.31, "Cs–Be": 3.96, "Cs–Cs": 3.99}, "lowest_mixture_of_other_formulas": [{"formula": "CsCuS", "space_group": "Cmcm", "share_of_atoms": 0.6, "formation_energy_eV_per_atom": -0.907, "structure_is_from": "Alexandria"}, {"formula": "BeS", "space_group": "F-43m", "share_of_atoms": 0.4, "formation_energy_eV_per_atom": -1.222, "structure_is_from": "the Materials Project"}], "energy_above_that_mixture_meV_per_atom": 17}, "notes_on_the_results": {"notes": ["Through its 4 S, Be shares edges with 2 Be. That count leaves out Cs and Cu.", "No moments survive from a start with parallel spins.", "The band gap is indirect, from Γ to the zone-boundary point k = (0, 1, 0). The least direct gap lies at the zone-boundary point k = (0, 1, 0). Here k is in the reciprocal axes of the conventional cell."]}, "run_times": {"relaxation_and_ground_state": ["r²SCAN single point, 2 runs (10 atoms): 23 s (48 k-points, spin-polarised) and 26 s (160 k-points) on 4 vCPUs (Intel Xeon).", "r²SCAN relaxation (10 atoms, 48 k-points, 5 steps): 15 s on 4 vCPUs (Intel Xeon).", "r²SCAN single point with band energies, 2 runs (10 atoms, 48 k-points): 13 s (bands at 24 k-points) and 19 s (bands at 72 k-points) on 4 vCPUs (Intel Xeon).", "Together these used 6.4 vCPU-minutes."]}}